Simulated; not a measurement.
{"formula": "In2AlAs3", "space_group": "I-4m2", "property": "Pockels effect", "method": {"name": "r²SCAN perturbation theory for χ⁽²⁾, the Raman tensors and the Born charges, and r²SCAN+rVV10 finite displacements for the vibrations at Γ, in a clamped cell at 0 K and at low optical frequency", "program": "The DFT code, with our own scripts for combining those by Veithen, Gonze and Ghosez's formula", "known_error": "In our tests on three crystals whose gaps in r²SCAN are under 1.5 eV, CdSe's r was 0.9 times the measured one, GaAs's 1.4 times, and CuCl's had the wrong sign."}, "notes": ["r is in Voigt's notation, with x, y and z along a, b and c. Symmetry gives the entries that aren't listed, and all change sign in the inverted crystal.", "Each largest value is over all polarisations of the light and directions of the field. The field's sense, which isn't given, is the one that makes r positive, and its parts' signs follow that.", "A field E changes the refractive index n by −n³rE/2."], "caution": "The crystal's structure or ground state is in some doubt; see the notes after the results.", "values": {"largest_r_pm_per_V": 2.45, "largest_n3r_pm_per_V": 84.1, "largest_n3r_over_the_permittivity_along_the_field_pm_per_V": 6.4, "of_the_largest_r": {"light_polarised": "at θ = 51° from z and φ = 0° from x", "field": "at θ = 63° from z and φ = 0° from x", "electrons_part_pm_per_V": 3.41, "ions_part_pm_per_V": -0.95, "clamped_permittivity_along_the_field": 13.1, "vibrations_that_give_most": [{"frequency_cm-1": 219, "part_pm_per_V": -0.34, "kinetic_energy": "65% on As and 35% on In"}, {"frequency_cm-1": 216, "part_pm_per_V": -0.3, "kinetic_energy": "69% on As and 31% on In"}, {"frequency_cm-1": 330, "part_pm_per_V": -0.28, "kinetic_energy": "73% on Al and 27% on As"}]}, "r_pm_per_V": {"r51": -2.23, "r13": -1.84}, "electrons_parts_pm_per_V": {"r51": -2.98, "r13": -2.95}, "ions_parts_pm_per_V": {"r51": 0.75, "r13": 1.1}, "refractive_indices_for_light_polarised": {"across c": 3.256, "along c": 3.236}}, "structure": {"cell": {"a": 4.196, "c": 17.837}, "sites": [["In", "4e", 0, 0, 0.3374], ["Al", "2a", 0, 0, 0], ["As", "2c", 0, 0.5, 0.25], ["As", "4f", 0, 0.5, 0.5742]], "relaxed_in": "r²SCAN+rVV10", "starting_structure": "a calculated one, made by putting other elements into a structure from the Materials Project or the Crystallography Open Database and relaxing it with the learned potential PET-OMat"}, "ground_state": {"method": "r²SCAN+rVV10", "program": "dft", "energy_above_hull_meV_per_atom": 13, "magnetic_order": "none"}, "notes_on_the_results": {"notes": ["The electrons' response keeps r²SCAN's own gap, which is about 0.9 eV on its k-mesh, though a mesh can miss the band edges. The cell is clamped, as above its acoustic resonances, so the part that a piezoelectric strain adds is left out.", "The product n³r is largest for about the same light and field as r.", "The ratio of n³r to the clamped permittivity along the field is largest for about the same light and field as r.", "The remaining notes are on the crystal's structure and ground state.", "At its size, the gap in r²SCAN+rVV10 is typically 20 to 40% too narrow, by our tests, and can be under half the real one."]}, "run_times": {"this_property": ["r²SCAN DFPT Raman tensors and χ⁽²⁾ with their ground state (6 atoms, 64 k-points, 512-point k-mesh for the density and further k-points of its own for the field's response): 6.5 min on 16 vCPUs (AMD EPYC).", "r²SCAN+rVV10 finite-difference Γ-point phonons with their ground state (6 atoms, 144 k-points): 33 s on 16 vCPUs (AMD EPYC).", "r²SCAN DFPT permittivity and Born charges with their ground state (6 atoms, 144 k-points, 576-point k-mesh for the density and further k-points of its own for the field's response): 2.1 min on 4 vCPUs (AMD EPYC).", "Together these used 2.0 vCPU-hours."]}}